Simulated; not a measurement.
{"formula": "Ba3Sr3Sb2N2", "space_group": "P6_3/mmc", "property": "point defect", "of": {"defect": "Ba on Sr's site"}, "method": {"name": "HSE06 supercell at one k-point, with the atoms held where r²SCAN+rVV10 left them after a search in PBEsol, and corrected for its size", "program": "VASP 6.6.1, with our DFT code for the band gap and the permittivities, and pydefect 0.10.1 for the correction"}, "notes": ["Charges from +4 to −2 were calculated, in a supercell of 60 atoms whose images lie 12.6 Å apart. There, at one mean-value k-point, away from Γ, VASP relaxed 22 defect structures with PBEsol, and then, with r²SCAN+rVV10, the best at each charge that the defect held. A relaxation stops, often at its first step in the second functional, once it is predicted to gain under 4 meV more in the first or 8 meV in the second, and that gain is counted. One that runs out of steps may have up to 50 meV left. The size correction (after Kumagai and Oba) uses a static permittivity of 28 to 36 by axis.", "An electron that might trap itself beside it wasn't sought. Only the nearest neighbours are listed, so longer bonds may be left out.", "The remaining notes are on the crystal's structure and ground state.", "Without spin–orbit coupling, a narrow gap in r²SCAN+rVV10 of a compound of Sb, Te, Hg or Tl can be too wide as well as too narrow."], "values": {"host_band_gap_eV": 1.34, "stable_charges": [0], "transition_levels": []}, "structure": {"cell": {"a": 7.428, "c": 12.553}, "sites": [["Ba", "6h", 0.8277, 0.6554, 0.25], ["Sr", "6g", 0.5, 0, 0], ["Sb", "2a", 0, 0, 0], ["Sb", "2c", "1/3", "2/3", 0.25], ["N", "4f", "1/3", "2/3", 0.6147]], "relaxed_in": "r²SCAN+rVV10", "starting_structure": "a calculated one from the Materials Project"}, "ground_state": {"method": "r²SCAN+rVV10", "program": "our DFT code", "energy_above_hull_meV_per_atom": 12, "magnetic_order": "none"}, "notes_on_the_results": {"notes": ["VASP then ran HSE06 on two of the defect's structures and on the perfect cell, with the atoms held. Those are the states that were stable in r²SCAN or might become so, and the hybrid hasn't tested any other charge. The valence-band top is the perfect cell's highest level, moved by r²SCAN's step from its k-point to the true top, and the gap of 1.3 eV is HSE06's by our DFT code. These values leave out spin–orbit coupling, which narrows the ground state's gap by 0.06 eV.", "The defect is neutral at every Fermi level, with no level found in the gap. No positive state was found to be stable in the gap (though the crossing (+1/0) lies only 0.11 eV inside the valence band). No negative state was found to be stable in the gap.", "Counting from the valence-band top, the study from r²SCAN+rVV10's energies, in the same gap, has no level in the gap.", "At a charge of 0, it has 2 N at 2.71 Å and 2 Sb at 3.73 to 3.76 Å, where Sr had 2 N at 2.58 Å and 2 Sb at 3.71 Å."], "on_the_method": {"known_error": "This sort of defect wasn't checked systematically, but donors' levels deeper than 0.1 eV were 0.3 eV from measured ones on average, and anion vacancies' 0.5 eV."}}, "run_times": {"this_property": ["Our DFT code, r²SCAN single point, 2 runs (20 atoms): 14 s (18 k-points) and 14 s (75 k-points) on 4 vCPUs (Intel Xeon 6975P-C).", "Our DFT code, r²SCAN single point with band energies, 2 runs (20 atoms, 75 k-points): 14 s (bands at 3 k-points) and 87 s (bands at 48 k-points) on 4 vCPUs (Intel Xeon).", "Our DFT code, HSE06 single point with band energies (20 atoms, 48 k-points, bands at 2 k-points): 4.2 min on 32 vCPUs (Intel Xeon).", "Our DFT code, r²SCAN single point with band energies (20 atoms, 48 k-points, bands at 4 k-points): 29 s on 4 vCPUs (Intel Xeon).", "Our DFT code, r²SCAN DFPT Γ-point phonons, permittivity and Born charges with their ground state (20 atoms, 75 k-points, further k-points of its own for the field's response): 6.2 min on 16 vCPUs (Intel Xeon).", "pydefect, finite-size charge corrections, 26 runs: 2 to 5 s each on 4 vCPUs, summing to 68 s.", "Its runs, timed or not, include those on the perfect crystal, and the semilocal search for the defect's structures."]}}